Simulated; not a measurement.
{"material": "amorphous Si₀.₉Al₀.₁O₁.₄₂N₀.₃₅ on Si₃Ge", "family": "amorphous insulators on silicon, germanium and other cubic channels", "design": {"channel": "Si3Ge", "host": "Si", "guest": "Al", "share": 0.1, "nitrogen": 0.2}, "what": "one cell of amorphous Si₀.₉Al₀.₁O₁.₄₂N₀.₃₅", "formula": "Al4N16O60Si39", "method": "Quenched from the melt with the learned potential PET-MAD, which also gave the vibrations, and relaxed with its cell in r²SCAN (our DFT code). The gap with vibrations is from one snapshot, so its difference from the gap at rest is noisy. A gap is at Γ. It passes over one filled level for every 20 anions, and up to as many empty ones that are spread over fewer than ten atoms. The optical permittivity is from r²SCAN in VASP.", "check_against_measurements": {"summary": "This method failed its check, against internal photoemission from one group on 12 channels and photoemission from seven groups on silicon. Between channels, a change in the insulator's conduction edge over the channel's valence edge was 0.68 eV off (root mean square), where 0.5 was allowed and predicting no change gives 0.70. A change of insulator was 0.69 eV off for electrons, against 0.64, and 0.87 for holes, against 0.92. Without silica, both were about twice as far off as predicting no change. Against internal photoemission, the conduction edges of insulators other than silica lay 0.5 eV too low on silicon, on average, and 0.5 eV too high on germanium. Barriers for holes were 0.7 eV too high on average, and Al₂O₃'s and HfO₂'s on silicon 0.9 to 2.3 eV too high. Nine of the alloy channels weren't compared, SiGe among them. The channel's gap, which the barrier for electrons subtracts, is unchecked, as are the density, the permittivity and the bonds.", "properties": {}}, "caveats": ["By our own rule, a cell is partly crystallised if its cations' strongest Bragg peak is over half a perfect crystal's. Glassy ones have 0.15 to 0.4 of it, and some lie between.", "The hybrid's gaps of these glasses can miss those of real films by about 2 eV either way. Silica's is 9.9 eV against a measured 8.9 (Afanas'ev and Stesmans, 2000)."], "quench_ps": 13.8, "partly_crystallised": false, "density_g_cm3": 2.356, "optical_permittivity_zz": 2.444, "gap_ev": {"r2scan": 5.089, "hse06": 6.086, "dielectric_dependent_pbe0": 8.372, "dielectric_dependent_pbe0_with_vibrations": 8.049}, "cations": {"Al": {"anions_around": 4.0, "median_bond_angstrom": 1.784}, "Si": {"anions_around": 4.026, "median_bond_angstrom": 1.635}}, "largest_force_left_ev_angstrom": 0.049, "structure_from_learned_potential": {"lattice_angstrom": [[11.892, 0.0, 0.0], [0.0, 11.892, 0.0], [0.0, 0.0, 11.892]], "sites_fractional": [["O", 0.0338, 0.6375, 0.0874], ["O", 0.8998, 0.781, 0.2031], ["O", 0.0015, 0.3788, 0.159], ["O", 0.6073, 0.4203, 0.8988], ["Si", 0.8184, 0.8275, 0.0922], ["O", 0.5005, 0.2678, 0.5119], ["Si", 0.5263, 0.3548, 0.4096], ["O", 0.8117, 0.2062, 0.405], ["Al", 0.7331, 0.4298, 0.9725], ["N", 0.6002, 0.07, 0.6033], ["O", 0.9461, 0.565, 0.279], ["O", 0.4339, 0.2236, 0.1594], ["Si", 0.4047, 0.709, 0.9687], ["N", 0.7421, 0.9642, 0.8153], ["Si", 0.6572, 0.6785, 0.0116], ["O", 0.5227, 0.0421, 0.8025], ["Si", 0.3838, 0.5693, 0.7727], ["Si", 0.8059, 0.621, 0.655], ["Si", 0.4, 0.9367, 0.0689], ["Si", 0.9845, 0.0247, 0.3057], ["Si", 0.5742, 0.0068, 0.4721], ["O", 0.804, 0.4051, 0.2606], ["Si", 0.9392, 0.2381, 0.4336], ["Si", 0.1232, 0.3378, 0.1015], ["O", 0.7988, 0.9535, 0.0483], ["Si", 0.3229, 0.9643, 0.5067], ["Si", 0.1632, 0.1517, 0.9467], ["O", 0.0706, 0.0136, 0.1999], ["Al", 0.2973, 0.4914, 0.0028], ["O", 0.153, 0.1698, 0.6037], ["O", 0.6483, 0.0986, 0.9716], ["Si", 0.5229, 0.1079, 0.9203], ["O", 0.6305, 0.3144, 0.3357], ["N", 0.1894, 0.1418, 0.8141], ["O", 0.2057, 0.315, 0.2083], ["O", 0.3744, 0.1795, 0.6684], ["Si", 0.7152, 0.8208, 0.7907], ["Si", 0.1195, 0.6196, 0.7913], ["N", 0.4344, 0.0516, 0.4787], ["O", 0.4382, 0.6742, 0.8394], ["O", 0.5228, 0.9078, 0.1215], ["O", 0.0862, 0.7837, 0.5133], ["Si", 0.0379, 0.7475, 0.9992], ["Si", 0.7671, 0.037, 0.9409], ["N", 0.6961, 0.7608, 0.1282], ["O", 0.4574, 0.5452, 0.6624], ["O", 0.0551, 0.2402, 0.0119], ["N", 0.9858, 0.3726, 0.393], ["O", 0.2603, 0.2265, 0.4024], ["O", 0.6697, 0.7569, 0.9009], ["O", 0.589, 0.8728, 0.4522], ["Si", 0.2762, 0.3357, 0.3261], ["Si", 0.4832, 0.3832, 0.9345], ["O", 0.0081, 0.3175, 0.7544], ["O", 0.8512, 0.0281, 0.2777], ["O", 0.781, 0.3264, 0.0685], ["O", 0.7262, 0.1854, 0.2036], ["O", 0.9035, 0.7786, 0.9906], ["N", 0.2974, 0.9236, 0.1744], ["O", 0.1665, 0.4379, 0.0247], ["Si", 0.5509, 0.7793, 0.1587], ["Si", 0.3238, 0.8341, 0.2927], ["O", 0.249, 0.5913, 0.7591], ["N", 0.4166, 0.377, 0.3112], ["Si", 0.49, 0.7839, 0.4199], ["O", 0.869, 0.3876, 0.8984], ["Al", 0.1612, 0.1304, 0.445], ["O", 0.0503, 0.5116, 0.8358], ["O", 0.2103, 0.4412, 0.3844], ["N", 0.4628, 0.7655, 0.2761], ["O", 0.9495, 0.2365, 0.5695], ["O", 0.1892, 0.7931, 0.3118], ["O", 0.1005, 0.7168, 0.8852], ["N", 0.5186, 0.6822, 0.0532], ["O", 0.6787, 0.5882, 0.6198], ["O", 0.8032, 0.7316, 0.7358], ["Si", 0.5539, 0.5686, 0.5662], ["Si", 0.0229, 0.6719, 0.5526], ["Si", 0.0971, 0.4415, 0.4581], ["Si", 0.1608, 0.9513, 0.1203], ["N", 0.469, 0.2421, 0.9273], ["O", 0.253, 0.2295, 0.0199], ["Si", 0.6226, 0.9927, 0.7234], ["Si", 0.961, 0.6636, 0.1947], ["O", 0.7374, 0.5708, 0.0066], ["Si", 0.4672, 0.3576, 0.1759], ["O", 0.5576, 0.4682, 0.4778], ["Si", 0.2547, 0.1131, 0.6972], ["O", 0.2847, 0.9884, 0.6411], ["N", 0.4143, 0.0601, 0.0046], ["O", 0.6481, 0.0603, 0.372], ["Si", 0.1218, 0.8661, 0.4117], ["Si", 0.9469, 0.4344, 0.7946], ["O", 0.0711, 0.5719, 0.4765], ["Si", 0.9353, 0.424, 0.2699], ["O", 0.1653, 0.0326, 0.0119], ["N", 0.4157, 0.4197, 0.0589], ["O", 0.3835, 0.4577, 0.8584], ["O", 0.1176, 0.383, 0.5797], ["O", 0.0574, 0.6627, 0.6818], ["O", 0.8861, 0.6596, 0.5498], ["O", 0.3724, 0.8409, 0.9741], ["Si", 0.0605, 0.2731, 0.6371], ["O", 0.999, 0.9052, 0.3692], ["O", 0.2972, 0.6352, 0.0043], ["O", 0.8622, 0.1332, 0.9364], ["Si", 0.3842, 0.1953, 0.0365], ["N", 0.3609, 0.8426, 0.4387], ["Si", 0.7555, 0.1181, 0.3165], ["Al", 0.8953, 0.2628, 0.9919], ["O", 0.8646, 0.5091, 0.7141], ["O", 0.6159, 0.8553, 0.6994], ["O", 0.6003, 0.3832, 0.1474], ["Si", 0.7056, 0.3212, 0.2113], ["O", 0.5149, 0.6763, 0.4954], ["N", 0.1973, 0.9838, 0.4408], ["N", 0.0242, 0.1399, 0.3788], ["O", 0.1063, 0.8372, 0.0708], ["Si", 0.4724, 0.1523, 0.5766]]}, "structure_after_r2scan": {"lattice_angstrom": [[11.651, 0.133, 0.207], [0.133, 12.031, -0.014], [0.207, -0.014, 12.008]], "sites_fractional": [["O", 0.0393, 0.6405, 0.091], ["O", 0.8998, 0.7869, 0.2029], ["O", 0.0058, 0.3793, 0.1635], ["O", 0.6096, 0.4122, 0.8989], ["Si", 0.8192, 0.8283, 0.0911], ["O", 0.4994, 0.2651, 0.5084], ["Si", 0.5237, 0.3534, 0.4075], ["O", 0.8066, 0.2102, 0.4087], ["Al", 0.7324, 0.4281, 0.9737], ["N", 0.6026, 0.0657, 0.6002], ["O", 0.943, 0.5686, 0.2782], ["O", 0.4368, 0.2236, 0.1571], ["Si", 0.4039, 0.7081, 0.9713], ["N", 0.7452, 0.9606, 0.8119], ["Si", 0.6595, 0.6786, 0.0082], ["O", 0.5229, 0.0428, 0.8007], ["Si", 0.3858, 0.5678, 0.7756], ["Si", 0.8051, 0.6172, 0.6534], ["Si", 0.4023, 0.9354, 0.0682], ["Si", 0.9837, 0.0272, 0.3138], ["Si", 0.576, 0.0042, 0.4703], ["O", 0.801, 0.4114, 0.2565], ["Si", 0.935, 0.2445, 0.4347], ["Si", 0.1274, 0.3332, 0.1003], ["O", 0.7974, 0.9523, 0.045], ["Si", 0.3218, 0.9648, 0.5103], ["Si", 0.1604, 0.148, 0.9509], ["O", 0.0694, 0.008, 0.2062], ["Al", 0.2955, 0.4938, 0.0056], ["O", 0.1525, 0.172, 0.6062], ["O", 0.6491, 0.0989, 0.9659], ["Si", 0.5222, 0.1072, 0.9174], ["O", 0.6311, 0.3137, 0.3316], ["N", 0.1881, 0.1392, 0.819], ["O", 0.2092, 0.313, 0.2069], ["O", 0.3735, 0.1786, 0.6692], ["Si", 0.7148, 0.8199, 0.7904], ["Si", 0.1166, 0.6187, 0.7913], ["N", 0.4339, 0.0505, 0.4811], ["O", 0.4386, 0.6702, 0.8426], ["O", 0.5263, 0.9045, 0.1176], ["O", 0.0863, 0.7865, 0.5196], ["Si", 0.0444, 0.7468, 0.0013], ["Si", 0.7702, 0.0334, 0.9362], ["N", 0.6993, 0.7558, 0.1247], ["O", 0.4588, 0.5468, 0.662], ["O", 0.051, 0.2382, 0.0131], ["N", 0.9785, 0.3788, 0.3947], ["O", 0.2575, 0.2291, 0.4031], ["O", 0.6673, 0.7629, 0.9031], ["O", 0.5936, 0.872, 0.4477], ["Si", 0.2735, 0.3344, 0.324], ["Si", 0.4821, 0.379, 0.9345], ["O", 0.0147, 0.3217, 0.7528], ["O", 0.8505, 0.0312, 0.2833], ["O", 0.7856, 0.3266, 0.0681], ["O", 0.7353, 0.1888, 0.2032], ["O", 0.9073, 0.7768, 0.9911], ["N", 0.2987, 0.9226, 0.1765], ["O", 0.1661, 0.433, 0.0215], ["Si", 0.5524, 0.7774, 0.1571], ["Si", 0.3256, 0.8377, 0.2963], ["O", 0.2492, 0.5872, 0.7602], ["N", 0.4155, 0.374, 0.31], ["Si", 0.4938, 0.7838, 0.419], ["O", 0.8661, 0.3826, 0.894], ["Al", 0.1603, 0.1323, 0.4467], ["O", 0.0434, 0.5153, 0.839], ["O", 0.2056, 0.4429, 0.3762], ["N", 0.4658, 0.7676, 0.2775], ["O", 0.9458, 0.2449, 0.5696], ["O", 0.1902, 0.7977, 0.3183], ["O", 0.1042, 0.7163, 0.8841], ["N", 0.5181, 0.6821, 0.0542], ["O", 0.6799, 0.5823, 0.6136], ["O", 0.7993, 0.723, 0.7376], ["Si", 0.5543, 0.5668, 0.5613], ["Si", 0.0245, 0.674, 0.5547], ["Si", 0.0919, 0.4455, 0.455], ["Si", 0.1612, 0.9488, 0.1224], ["N", 0.4651, 0.2399, 0.9262], ["O", 0.2473, 0.2255, 0.0263], ["Si", 0.6257, 0.9915, 0.7203], ["Si", 0.9598, 0.6677, 0.1967], ["O", 0.7385, 0.5693, 0.9957], ["Si", 0.4667, 0.3564, 0.1743], ["O", 0.5527, 0.4657, 0.4755], ["Si", 0.2523, 0.1134, 0.6994], ["O", 0.2825, 0.9896, 0.6437], ["N", 0.4143, 0.0592, 0.0063], ["O", 0.6436, 0.0651, 0.3698], ["Si", 0.1202, 0.8701, 0.4197], ["Si", 0.946, 0.4354, 0.7938], ["O", 0.0739, 0.5761, 0.4754], ["Si", 0.9339, 0.4288, 0.2704], ["O", 0.1638, 0.0312, 0.0164], ["N", 0.4134, 0.417, 0.0594], ["O", 0.3855, 0.458, 0.8607], ["O", 0.1166, 0.3847, 0.5724], ["O", 0.0563, 0.6599, 0.6823], ["O", 0.8857, 0.6617, 0.5501], ["O", 0.3735, 0.8405, 0.9756], ["Si", 0.0595, 0.2782, 0.6326], ["O", 0.9952, 0.9114, 0.3818], ["O", 0.2943, 0.6361, 0.0092], ["O", 0.8659, 0.1284, 0.9306], ["Si", 0.3833, 0.1938, 0.0394], ["N", 0.3622, 0.8448, 0.4412], ["Si", 0.7541, 0.1251, 0.3185], ["Al", 0.8948, 0.2576, 0.9843], ["O", 0.8651, 0.5058, 0.71], ["O", 0.617, 0.8558, 0.6996], ["O", 0.6015, 0.3837, 0.1454], ["Si", 0.7097, 0.3233, 0.2071], ["O", 0.5198, 0.6758, 0.4916], ["N", 0.1955, 0.986, 0.4464], ["N", 0.0231, 0.1438, 0.3806], ["O", 0.1111, 0.8366, 0.0699], ["Si", 0.473, 0.1515, 0.5744]]}, "run_times": ["r²SCAN and HSE06 on the channel's crystal in our DFT code (8 atoms): 120 s on 16 vCPUs (Intel Xeon).", "melt, quench and vibrations of the glass with PET-MAD, 6 runs (119 atoms): 1,418 to 2,712 s each on 4 vCPUs (AMD EPYC, Intel Xeon).", "r²SCAN relaxation of the glass in our DFT code, 6 runs (119 atoms): 96 to 355 s each on 16 vCPUs (AMD EPYC, Intel Xeon).", "levels of the glass in our DFT code, once with HSE06 and twice with dielectric-dependent PBE0, 6 runs (119 atoms): 161 to 348 s each on 16 vCPUs (AMD EPYC, Intel Xeon).", "melt and quench of the insulator on the channel with PET-MAD, 10 runs (241 atoms): 651 to 1,617 s each on 16 vCPUs (AMD EPYC, Intel Xeon).", "r²SCAN relaxation of the stack in our DFT code, 10 runs (241 atoms): 133 to 693 s each on 16 vCPUs (Intel Xeon)."]}